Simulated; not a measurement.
{"formula": "Ag2InAlSe4", "space_group": "I-4", "property": "Seebeck coefficient against doping and temperature", "of": {"carriers": "electrons"}, "method": {"name": "Boltzmann equation at a constant relaxation time, on HSE06's bands with spin–orbit coupling, as our own script fitted them to its levels and r²SCAN's", "program": "The DFT code and BoltzTraP2 26.3.1"}, "notes": ["BoltzTraP2 interpolated the bands from 255 k-points that symmetry leaves distinct, and misses further points near the edges by about 3 meV.", "Each mass is that of one parabolic band with as many electrons and the same conductivity or Seebeck coefficient.", "The values without an axis are for grains of all orientations side by side.", "While one sign of carrier conducts, the coefficient depends on how the relaxation time changes with energy, and not on its length. The second set of values has scattering in proportion to the density of states, which in doped crystals missed measurements by more, nearly always falling short, and sometimes had the wrong sign.", "The highest power factor is sought among the dopings of 10¹⁷ to 10²¹ per cm³ that give the coefficient the carriers' own sign, and leave the Fermi level within 0.5 eV of the gap.", "Doping only moves the Fermi level in the static crystal's bands, which is crude at 10²¹ per cm³. Phonon drag and polarons are left out, and whether the crystal can be so doped or so heated isn't calculated.", "The remaining notes are on the crystal's structure and ground state.", "r²SCAN+rVV10 puts Cu's and Ag's filled d levels too high, so such a compound's gap is typically 0.6 to 1.1 eV too narrow, and can close."], "caution": "Some of these results are doubtful; see the notes after them.", "values": {"net_doping_per_cm3": [1e+18, 1e+19, 1e+20, 1e+21], "seebeck_coefficient_microvolt_per_K": {"300 K": [-248, -91, -24, null], "600 K": [-338, -158, -49, null], "900 K": [-394, -206, -72, null]}, "seebeck_coefficient_with_scattering_by_density_of_states_microvolt_per_K": {"300 K": [-198, -56, -6, null], "600 K": [-282, -108, -13, null], "900 K": [-334, -149, -24, null]}, "seebeck_coefficient_by_axis_microvolt_per_K": {"a": {"300 K": [-248, -91, -24, null], "600 K": [-338, -158, -49, null], "900 K": [-395, -207, -73, null]}, "c": {"300 K": [-247, -90, -24, null], "600 K": [-338, -157, -48, null], "900 K": [-394, -206, -72, null]}}, "conductivity_over_relaxation_time_1e18_per_ohm_m_s": {"300 K": [0.18, 1.7, 12, null], "600 K": [0.17, 1.6, 12, null], "900 K": [0.16, 1.5, 12, null]}, "conductivity_over_relaxation_time_by_axis_1e18_per_ohm_m_s": {"a": {"300 K": [0.18, 1.7, 12, null], "600 K": [0.17, 1.6, 12, null], "900 K": [0.16, 1.5, 12, null]}, "c": {"300 K": [0.19, 1.7, 12, null], "600 K": [0.17, 1.6, 12, null], "900 K": [0.16, 1.5, 12, null]}}, "undoped_seebeck_coefficient_microvolt_per_K": {"900 K": -679}, "undoped_seebeck_coefficient_with_scattering_by_density_of_states_microvolt_per_K": {"900 K": -858}, "undoped_seebeck_coefficient_by_axis_microvolt_per_K": {"a": {"900 K": -682}, "c": {"900 K": -672}}, "undoped_conductivity_over_relaxation_time_1e18_per_ohm_m_s": {"900 K": 0.00037}, "undoped_conductivity_over_relaxation_time_by_axis_1e18_per_ohm_m_s": {"a": {"900 K": 0.00037}, "c": {"900 K": 0.00037}}, "undoped_carriers_of_each_sign_per_cm3": {"900 K": 2100000000000000.0}, "fermi_level_above_the_conduction_band_bottom_eV": {"300 K": [0.0, 0.11, 0.43, null], "600 K": [-0.07, 0.08, 0.42, null], "900 K": [-0.16, 0.04, 0.41, null]}, "conductivity_mass_in_electron_masses": {"300 K": [0.15, 0.16, 0.23, null], "600 K": [0.16, 0.17, 0.23, null], "900 K": [0.18, 0.19, 0.24, null]}, "seebeck_mass_in_electron_masses": {"300 K": [0.14, 0.15, 0.17, null], "600 K": [0.15, 0.15, 0.18, null], "900 K": [0.15, 0.16, 0.18, null]}, "highest_power_factor_over_relaxation_time_1e10_W_per_m_K2_s": {"300 K": 1.5, "600 K": 4.1, "900 K": 7.3}, "doping_at_that_power_factor_per_cm3": {"300 K": 5e+18, "600 K": 1e+19, "900 K": 3e+19}, "seebeck_coefficient_at_that_power_factor_microvolt_per_K": {"300 K": -134, "600 K": -135, "900 K": -138}, "gap_of_these_bands_eV": 1.57}, "structure": {"cell": {"a": 6.051, "c": 11.316}, "sites": [["Ag", "2a", 0, 0, 0], ["Ag", "2c", 0, 0.5, 0.25], ["In", "2b", 0, 0, 0.5], ["Al", "2d", 0, 0.5, 0.75], ["Se", "8g", 0.2292, 0.2652, 0.632]], "relaxed_in": "r²SCAN+rVV10", "starting_structure": "a calculated one from the Materials Project"}, "ground_state": {"method": "r²SCAN+rVV10", "program": "dft", "energy_above_hull_meV_per_atom": 1, "magnetic_order": "none"}, "notes_on_the_results": {"notes": ["The bands are r²SCAN's, corrected by a fit to HSE06's own levels at 37 k-points. Near the edges the fit misses a point that is left out of it by about 3 meV, on average.", "The bands have a gap of 1.57 eV, against a gap of 1.03 eV in r²SCAN with spin–orbit coupling.", "Within 0.3 eV of their bottom, the conduction bands have minima at Γ (one valley).", "The undoped values hang on the gap, and the coefficient above all on the assumption that electrons and holes have the same relaxation time. At 900 K they hold only for a perfect crystal, since a real one's defects can outnumber so few carriers. At 900 K the coefficient can be tens of μV/K off, since the sums count no state over 18 kT from the Fermi level. At 300 and 600 K the gap is too wide for the sums to give them.", "A null Seebeck coefficient at one doping is where the Fermi level would lie over 0.5 eV beyond the gap, which wasn't calculated."], "on_the_method": {"known_error": "In our only tests with gaps over 1 eV in r²SCAN, on three oxides and TiCoSb, whose gaps reach 2.2 eV, it fell short of all 14 measured coefficients, typically by a third."}}, "run_times": {"this_property": ["r²SCAN single point, 2 runs (8 atoms): 12 s (200 k-points) and 14 s (4×4×4 k-mesh) on 4 vCPUs.", "r²SCAN single point with band energies, 2 runs (8 atoms, 4×4×4 k-mesh): 11 s (bands at 62 k-points) and 13 s (bands at 3 k-points) on 4 vCPUs.", "r²SCAN+SOC single point with band energies, 5 runs (8 atoms, 4×4×4 k-mesh): from 18 s (bands at 21 k-points) to 43 s (bands at 122 k-points) on 16 vCPUs (AMD EPYC), summing to 2.5 min.", "r²SCAN+SOC single point with band energies, 3 runs (8 atoms, 4×4×4 k-mesh): from 24 s (bands at 4 k-points) to 32 s (bands at 5 k-points) on 4 vCPUs (AMD EPYC), summing to 81 s.", "Gaussian-process model of a hybrid's correction to the bands, 3 runs: 1 s each on 4 vCPUs (AMD EPYC), summing to 3 s.", "HSE06+SOC single point with band energies, 2 runs (8 atoms, 16 k-points, light settings): 3.0 min (bands at 18 k-points) and 3.4 min (bands at 14 k-points) on 16 vCPUs (AMD EPYC).", "BoltzTraP2, band interpolation and Boltzmann transport (8 atoms, 10 bands, 255 irreducible k-points): 8 s on 4 vCPUs (AMD EPYC).", "BoltzTraP2, band interpolation and search for valleys (8 atoms, 10 bands, 255 irreducible k-points): 8 s on 4 vCPUs (AMD EPYC).", "Together these used 2.6 vCPU-hours."]}}